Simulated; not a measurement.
{"formula": "CaAl2", "space_group": "Fd-3m", "property": "the elastic constants, and the bulk, shear and Young's moduli, in a hybrid", "method": {"name": "small strains in a hybrid, starting from the crystal as relaxed in PBE0", "program": "dft", "run_in": "PBE0", "as_run": ["The DFT code strained the relaxed crystal in PBE0. Its stresses are corrected for a coarse k-mesh by runs of r²SCAN. r²SCAN has next to no gap there, so that correction is rough. With unscreened exchange a metal's shear constants may be further off."], "in_general": "The crystal is strained slightly along each independent direction, in the hybrid that relaxed it and its own magnetic order. Each cell's atoms are relaxed on a coarse k-mesh, and r²SCAN's change of stress on a fine one corrects for that, except in a magnetic or correlated insulator, or where a strain nearly closes r²SCAN's gap. The moduli are Hill's means at 0 K. The DFT code relaxes the crystal and each strained cell's atoms, and gives the stresses. Our own scripts combine them and fit the constants."}, "caution": "Some of these results are doubtful; see the notes after them.", "values": {"bulk_modulus_in_GPa": 59, "shear_modulus_in_GPa": 41, "Young's_modulus_in_GPa": 101}, "structure": {"origin_choice": 2, "cell": {"a": 8.006}, "sites": [["Ca", "8a", 0.125, 0.125, 0.125], ["Al", "16d", 0.5, 0.5, 0.5]], "relaxed_in": "PBE0", "starting_structure": "a measured one from the Crystallography Open Database"}, "notes_on_the_results": {"notes": ["The DFT code strained the relaxed crystal in PBE0. Its stresses are corrected for a coarse k-mesh by runs of r²SCAN. r²SCAN has next to no gap there, so that correction is rough. With unscreened exchange a metal's shear constants may be further off.", "Elastic constants in GPa (atoms relaxed under strains of about 2%): C₁₁ = 121, C₁₂ = 28.5, C₄₄ = 38.2.", "A polycrystal, by Hill's mean: bulk modulus 59.4 GPa, shear modulus 41.3 GPa, Young's modulus 101 GPa, Poisson's ratio 0.22.", "With 216 k-points on the coarse mesh in place of 125, the bulk and shear moduli are 58.9 and 32.8 GPa, and single strains' stiffnesses move by up to 29%.", "Held at the hybrid's lattice and not its own, and with its atoms relaxed, r²SCAN gives a bulk modulus of 58.6 GPa and a shear modulus of 44.2 GPa."], "on_the_method": {"caveats": ["With 216 k-points on the coarse mesh in place of 125, the bulk and shear moduli are 58.9 and 32.8 GPa, and single strains' stiffnesses move by up to 29%."]}}, "run_times": {"this_calculation": ["r²SCAN relaxation in a fixed cell for the elastic constants, 3 runs (6 atoms, 12×12×12 k-mesh): from 5 s (1 step) to 14 s (3 steps) on 16 vCPUs (Intel Xeon), summing to 30 s.", "PBE0 relaxation in a fixed cell for the elastic constants, 2 runs (6 atoms, 5×5×5 k-mesh, 3 steps): 50 to 69 s each on 16 vCPUs.", "r²SCAN single point for the elastic constants, 4 runs (6 atoms): from 3 s (5×5×5 k-mesh) to 3 s (6×6×6 k-mesh) on 4 vCPUs (Intel Xeon), summing to 12 s.", "r²SCAN single point for the elastic constants, 2 runs (6 atoms, 12×12×12 k-mesh): 3 to 7 s each on 16 vCPUs.", "PBE0 single point for the elastic constants, 2 runs (6 atoms, 6×6×6 k-mesh): 25 s each on 16 vCPUs (AMD EPYC).", "Together these used 57 vCPU-minutes."]}}